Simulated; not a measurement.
{"formula": "FrPt(SO4)2", "space_group": "P-1", "property": "band gap", "method": {"name": "HSE06, without phonons or spin–orbit coupling", "program": "dft", "known_error": "In our one test on a magnet of a 4d or 5d metal HSE06's gap was about 2 eV wider than the measured one, and in 44 magnetic insulators of 3d metals it missed by 0.7 eV on average."}, "notes": ["Whether the gap is direct is judged in the zone of the magnetic cell, which is twice as large as the crystal's primitive cell and folds its bands.", "HSE06 with spin–orbit coupling isn't set up here for magnets.", "Spin–orbit coupling, which is left out, may change this gap.", "The remaining notes are on the crystal's structure and ground state.", "Nearly all the compounds of Fr from which the hull is built are copies of like elements' compounds, so a missing competing phase is likelier than usual.", "The magnetic orders were compared without spin–orbit coupling, which is strong on Pt, and can change which is lowest.", "r²SCAN can choose the wrong magnetic order, or give one to a crystal that really has none."], "caution": "Some of these results are doubtful; see the notes after them.", "structure": {"cell": {"a": 4.243, "b": 5.298, "c": 9.265, "alpha": 78.27, "beta": 90.01, "gamma": 76.4}, "sites": [["Fr", "1a", 0, 0, 0], ["Pt", "1g", 0, 0.5, 0.5], ["S", "2i", 0.4615, 0.6226, 0.7229], ["O", "2i", 0.2125, 0.7246, 0.5906], ["O", "2i", 0.2473, 0.5748, 0.3247], ["O", "2i", 0.3335, 0.4674, 0.8449], ["O", "2i", 0.4427, 0.1483, 0.2493]], "relaxed_in": "r²SCAN", "starting_structure": "a guess, made by putting other elements into another crystal's structure, with its cell estimated from like compounds, by learned potentials and a fit to DFT's volumes"}, "values": {"band_gap_eV": 1.74, "gap_type": "indirect", "least_direct_gap_eV": 1.83, "band_gap_with_spin_orbit_eV": null, "sizes_of_the_largest_moments_within_atomic_spheres_μB": {"Pt": 0.45}}, "ground_state": {"method": "r²SCAN", "program": "dft", "energy_above_hull_meV_per_atom": 4, "band_gap_eV": 0.54, "band_gap_with_spin_orbit_eV": 0.36, "magnetic_order": "antiferromagnetic"}, "notes_on_the_results": {"notes": ["HSE06 can hold up moments and open a false gap in a compound of a 4d or 5d metal that is really a metal, as many ruthenates and molybdates are."]}, "run_times": {"this_property": ["HSE06 single point with band energies (24 atoms, 16 k-points, bands at 4 k-points, spin-polarised): 31 s on 32 vCPUs (Intel Xeon)."]}}